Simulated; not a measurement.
{"step": "AlH3I* + TiI3* → TiHI3* + AlH2I*", "face": "γ-TiAl(110)", "about": "Part of a network of reactions for the thermal atomic layer deposition of TiAl on itself. The slab was cut from the crystal at rev-vdW-DF2's lattice (a = 2.808, c = 4.064 Å), and is 8.4 Å thick, with its lowest 57% of atoms held and Al outermost. Its indices are those of the usual four-atom cell, whose a is √2 times that one. In rev-vdW-DF2 it had the lowest surface energy, by only 1 to 3%, of 8 endings of 5 low-index faces that aren't polar, each in its smallest cell, at chemical potentials midway between those of the film's equilibria with its two neighbouring solids. In rev-vdW-DF2's tests of this slab with Cl, CO and an adatom, a finer k-mesh than the energies' moved an energy of adsorption by up to 0.02 eV (1.3%), a wider cell (where the site was the same) by 0.02 eV (1.4%), and more held layers by 0.09 eV (6.0%), where the percentages are of those energies' mean size. The film is taken to be this form of the crystal, though it may grow in another, or be amorphous. The clean slab has no moment in rev-vdW-DF2, but r²SCAN+rVV10 has a magnetic state that is 5 meV an atom lower, which isn't used.", "method": "Plane-wave PAW DFT in our DFT code. rev-vdW-DF2 made the structures and vibrations, from starts that learned potentials proposed, and r²SCAN+rVV10, optB88-vdW and RPBE are single points on those structures. optB88-vdW is close kin to rev-vdW-DF2, so their agreement shows little, and RPBE has no dispersion, so it binds large fragments too weakly. A star marks what is adsorbed. Each fragment is alone in its cell on a clean face, where a film that grows is crowded and rough. Energies are electronic, with no zero-point energy unless they say so. The slab is Al48Ti36, with its lowest 48 atoms held, in a cell of 1.37 nm² by 25 Å, with a dipole correction. Its k-mesh is 2×2 shifted for structures and 3×3 for energies, which are extrapolated from a Gaussian smearing of 0.2 eV. Each energy had a search for lower electronic states. rev-vdW-DF2's also tested for a magnet, and the other methods have spin only where it found one. Wavenumbers are with the slab held still, so by the reduced mass the stretch of a bond to one of its atoms is too low, by up to about half where that atom is much the lighter. Reactants and products are each at their lowest found, and apart, from runs that aren't among those timed here. Atoms count as bonded within 1.22 times the sum of their covalent radii plus 0.1 Å, and hollows of different stacking aren't told apart.", "search": "The learned potential PET-MAD began 18 scans and 40 guesses with the bonds half made, and refined the lowest, which it also tried at 24 other places. Another learned potential climbed from 32 copies of the lowest tops. DFT tried 3 of the lowest paths, and a lower one may exist. Moves between sites and conformers are taken to be faster than the step. One calculator jumped between all these structures, which is the likely cause of any warning on its trajectory's energy.", "known_errors": ["Against 15 barriers of small molecules on Ru, Rh, Ir and NiAl, derived from measurements (three are those of functionals that match molecular beams, one of them RPBE), the mean absolute error was 0.41 eV (46% of the mean size) in rev-vdW-DF2, 0.50 (55%) in r²SCAN+rVV10, 0.35 (39%) in optB88-vdW and 0.16 (18%) in RPBE. On average rev-vdW-DF2 put the 7 from the gas 0.56 eV (77%) too low, the 5 splittings on the surface 0.29 eV (31%) too low and the 3 recombinations 0.28 eV (22%) too high. In rev-vdW-DF2, 29 differences between them of over 0.2 eV (0.87 on average) were 58% off, and 86% had the right sign. So rev-vdW-DF2 missed our pass mark (0.2 eV and 25%, with differences under 50% off and 85% right in sign). RPBE met it. Trends between faces are barely tested. No measured case had a halogen, a precursor or a large ligand, or was on Mo or a silicide.", "In all 26 whole reactions that were checked against tabulated enthalpies (of metal halides, carbonyls and RuO₄), all four methods put the way from the gaseous precursor to the film too far uphill, by a mean 1.6 to 1.9 eV a molecule (47% to 57% of the mean size). Their spread doesn't show this error, and how it's shared among the steps is unknown.", "A random 162 steps were searched again on PET-MAD alone, about three times as hard and from another seed. In rev-vdW-DF2 its top was over 0.1 eV lower (about 14% of a typical barrier) in 24, and that much higher in 11. Only 10 of the lower ones were converged saddles that lead to the products, and those were at most 0.5 eV lower.", "As a test of the program alone, VASP made r²SCAN+rVV10 single points on the same structures for 1099 steps of smaller fragments without spin. Its barriers differed from our DFT code's by a mean 0.004 eV (0.6% of their mean size), and by at most 0.03."], "outcome": "The top is a saddle that was converged on DFT's forces, with a negative curvature along its mode. DFT relaxations from its two sides gave the structures before and after it. Those could stop at 0.05 eV/Å, so either may be a shelf and no true minimum. It's the highest point of a path of several stages, not all of which DFT followed.", "top_above_the_reactants_eV": {"rev-vdW-DF2": 0.19, "r²SCAN+rVV10": 0.23, "optB88-vdW": 0.25, "RPBE": 0.54, "range": "0.35 eV, 116% of their mean size (0.06 eV without RPBE)"}, "reaction_energy_eV": {"rev-vdW-DF2": -0.21, "r²SCAN+rVV10": -0.23, "optB88-vdW": -0.21, "RPBE": -0.19, "range": "0.04 eV, 19% of their mean size (0.02 eV without RPBE)", "signs": "agree"}, "rates": {"about": "By transition-state theory, at kT/h over the highest in free energy of the top and the two sides, with no tunnelling, diffusion or count of equivalent paths. Where two fragments meet, a constant is per site, and is to be multiplied by both coverages. The adsorbate's atoms vibrate harmonically on a rigid slab, with imaginary modes and those under 50 cm⁻¹ raised to that, which understates the entropy of what is loosely bound.", "°C": [200, 300, 400], "forward": {"rev-vdW-DF2_zero_point_change_to_the_top_eV": -0.07, "rev-vdW-DF2_prefactor_over_the_top_at_300_°C_per_s": "5.2e+12", "log10_rate_constant_per_s": {"rev-vdW-DF2": [11.4, 11.7, 11.9], "r²SCAN+rVV10": [10.9, 11.3, 11.5], "optB88-vdW": [10.7, 11.1, 11.4], "RPBE": [7.7, 8.6, 9.3], "range": [3.7, 3.1, 2.6], "range_without_RPBE": [0.7, 0.6, 0.5]}}, "backward": {"rev-vdW-DF2_zero_point_change_to_the_top_eV": -0.1, "rev-vdW-DF2_prefactor_over_the_top_at_300_°C_per_s": "1.2e+13", "log10_rate_constant_per_s": {"rev-vdW-DF2": [9.8, 10.4, 10.9], "r²SCAN+rVV10": [9.1, 9.9, 10.4], "optB88-vdW": [9.2, 10.0, 10.5], "RPBE": [6.4, 7.6, 8.5], "range": [3.4, 2.8, 2.4], "range_without_RPBE": [0.7, 0.5, 0.5]}}}, "in_rev-vdW-DF2": {"apart": {"AlH3I*": "Al to 4 Al and 1 Ti; H to 1 Al (×2); H to 2 Ti", "TiI3*": "Ti to 4 Al and 1 Ti; I to 1 Al (×3)", "AlH2I*": "Al to 4 Al and 1 Ti; H to 1 Al and 2 Ti; H to 1 Al", "TiHI3*": "Ti to 4 Al and 1 Ti; H to 1 Al; I to 1 Al (×3)"}, "along_the_path": {"before": {"eV_against_the_top_on_the_structures_mesh": -0.18, "parting_Al1–H2_Å": 1.9, "forming_H2–Ti6_Å": 2.14, "bonded": "Al to 2 Al and 2 Ti; H to 1 Ti; H to 1 Al and 1 Ti; H to 1 Al; Ti to 4 Al and 2 Ti; I to 1 Al (×3)"}, "top": {"eV_against_the_top_on_the_structures_mesh": 0.0, "parting_Al1–H2_Å": 2.7, "forming_H2–Ti6_Å": 2.02, "bonded": "Al to 2 Al and 2 Ti; H to 1 Al and 1 Ti (×2); H to 1 Al; Ti to 4 Al and 1 Ti; I to 1 Al (×3)"}, "after": {"eV_against_the_top_on_the_structures_mesh": -0.18, "parting_Al1–H2_Å": 3.29, "forming_H2–Ti6_Å": 2.03, "bonded": "Al to 2 Al and 2 Ti; H to 1 Al and 2 Ti; H to 1 Al and 1 Ti; H to 1 Al; Ti to 4 Al and 1 Ti; I to 1 Al (×3)"}}, "at_the_top": {"bonds_to_the_slab_Å": {"Al1–Al(s)": [2.55, 2.71], "Al1–Ti(s)": [2.7, 2.81], "H2–Al(s)": [1.93], "H2–Ti(s)": [1.93], "H3–Ti(s)": [1.88], "H3–Al(s)": [1.95], "H4–Al(s)": [1.76], "Ti6–Ti(s)": [2.65], "Ti6–Al(s)": [2.85, 2.86, 2.97, 2.98], "I7–Al(s)": [2.82], "I8–Al(s)": [2.93], "I9–Al(s)": [2.8]}, "own_bonds_Å": {"Al1–H3": 1.9, "Al1–H4": 1.76, "Al1–I5": 2.55, "H2–Ti6": 2.02, "Ti6–I7": 2.78, "Ti6–I8": 2.79, "Ti6–I9": 2.81}, "bader_charge_e": -2.79, "bader_charges_e": {"Al1": 1.05, "H2": -0.76, "H3": -0.79, "H4": -0.88, "I5": -0.68, "Ti6": 1.05, "I7": -0.6, "I8": -0.58, "I9": -0.61}, "work_function_eV": {"clean": 4.29, "with_it": 4.67}, "d_band_centre_of_the_bonded_atoms_when_clean_eV": 1.13, "largest_move_of_a_slab_atom_Å": 0.4, "wavenumbers_cm-1": "242i 20 27 29 38 41 48 61 76 87 89 96 99 123 193 219 246 257 376 583 618 691 745 1126 1249 1270 1286", "structure_Å": "Al1 0.00 0.00 1.24; H2 0.56 2.54 0.53; H3 -0.36 -1.73 0.55; H4 -1.68 -0.08 1.75; I5 1.41 -0.27 3.34; Ti6 0.04 4.29 1.38; I7 2.36 3.81 2.84; I8 -0.95 6.57 2.63; I9 -1.83 2.84 2.88; Ti(s) 0.17 -1.21 -1.17; Ti(s) 0.18 1.56 -1.09; Al(s) -2.28 0.20 0.12; Al(s) 2.43 0.11 0.04; Al(s) 2.40 2.96 0.15; Al(s) -1.98 -2.64 -0.06; Ti(s) 0.10 4.32 -1.27; Al(s) 2.22 5.74 -0.03; Al(s) -2.00 5.77 0.02; Al(s) -2.14 2.97 0.10"}}, "doubts": ["Some of these results are doubtful; see the notes after them."], "notes_on_the_results": {"doubts": ["AlH3I* is 0.12 eV higher in rev-vdW-DF2 in the lowest pose found with no bond past the usual limit.", "AlH2I* is 0.13 eV higher in rev-vdW-DF2 in the lowest pose found with no bond past the usual limit."]}, "run_times": ["a search for a fragment's poses with the learned potential PET-MAD (89 atoms): 220 s on 16 vCPUs (AMD EPYC).", "a search for a step's saddles with the learned potential PET-MAD (93 atoms): 2,042 s on 16 vCPUs (AMD EPYC).", "rev-vdW-DF2 search for a saddle and its ends in our DFT code, with the learned potential PET-MAD choosing the steps, 2 runs (93 atoms): 887 to 1,091 s each on 16 vCPUs (AMD EPYC, Intel Xeon).", "rev-vdW-DF2 relaxation of a slab in our DFT code (84 atoms): 24 s on 16 vCPUs (AMD EPYC).", "rev-vdW-DF2 single point on a slab in our DFT code, with a search for lower electronic states, 3 runs (84 to 93 atoms): 22 to 1,644 s each on 16 vCPUs (AMD EPYC, Intel Xeon).", "r²SCAN+rVV10 single point on a slab in our DFT code, with a search for lower electronic states, 2 runs (84 to 93 atoms): 85 to 162 s each on 16 vCPUs (AMD EPYC).", "optB88-vdW single point on a slab in our DFT code, with a search for lower electronic states, 2 runs (84 to 93 atoms): 35 to 71 s each on 16 vCPUs (AMD EPYC, Intel Xeon).", "RPBE single point on a slab in our DFT code, with a search for lower electronic states, 2 runs (84 to 93 atoms): 26 to 126 s each on 16 vCPUs (AMD EPYC, Intel Xeon).", "searches for saddles and their ends with a learned potential, and not DFT (93 atoms): 8 s on one shared H100.", "rev-vdW-DF2 force constants of an adsorbate by finite differences in our DFT code, 2 runs (93 atoms): 394 to 470 s each on 16 vCPUs (AMD EPYC, Intel Xeon)."]}